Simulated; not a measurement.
{"formula": "CoPdAs6", "space_group": "C2/m", "property": "magnetic ground state among collinear orders", "method": {"name": "r²SCAN", "program": "dft", "known_error": "On metals of V to Ni other than oxides and halides in our tests, it told rightly whether a magnet has a net moment or is an antiferromagnet in 82 of 96, made strong magnets' net moments 14% too large on average, and gave moments to 13 of 22 that have no magnetic order. Its competing phases and elements may have used any of our builds. Put on one zero, their energies agreed within 0.13 meV per atom in nine of ten, but about one magnetic run in fifty ended in another state."}, "notes": ["The moments are spins alone, and a site's is that within a sphere whose radius is about 0.4 of its atom's shortest bond.", "Moments that are too large can reverse the polarisation's sign, as they do in iron.", "r²SCAN puts the magnetic metals Cr, Fe and Co too low in energy beside many of their compounds, so one that has been made can seem unstable, most of all where that element is among its competing phases.", "In our tests r²SCAN made most magnetic metals' net moments too large, a few by over half. A weak moment can be several times too large, and even a large one may not be real."], "caution": "Some of these results are doubtful; see the notes after them.", "structure": {"cell": {"a": 11.855, "b": 8.42, "c": 8.451, "beta": 134.5}, "sites": [["Co", "4e", 0.25, 0.25, 0], ["Pd", "4f", 0.25, 0.25, 0.5], ["As", "4i", 0.1436, 0, 0.2861], ["As", "4i", 0.1509, 0, 0.9902], ["As", "8j", 0.0119, 0.3484, 0.6592], ["As", "8j", 0.1513, 0.3525, 0.1408]], "relaxed_in": "r²SCAN", "starting_structure": "a calculated one from the Alexandria database"}, "values": {"magnetic_order": "ferromagnetic", "kind_of_order_is_decided_in_this_method": false, "net_moment_μB_per_formula_unit": 0.38, "magnetisation_T": 0.029, "site_moments_μB": {"Co": 0.32, "Pd": 0.05}, "spin_polarisation_at_fermi_level_percent": -4, "list_of_orders": [{"order": "parallel spins", "energy_meV_per_magnetic_atom": -2.2}, {"order": "no moments", "energy_meV_per_magnetic_atom": 0}]}, "ground_state": {"method": "r²SCAN", "program": "dft", "energy_above_hull_meV_per_atom": 49}, "notes_on_the_results": {"notes": ["By their coarse meshes of k-points, the list's energies can be several meV off.", "The polarisation is averaged over about 0.1 eV, and is negative since it favours the minority spin.", "The magnetic order is undecided, since the lowest states are too close to rank with confidence. One of them has no moments, and the values are for another. DFT often gives a metal weak moments that the real one lacks, so this one's may not be real.", "This is the lowest state found from nine collinear starts. The list's distances and energies, per Co, are from rougher runs with fewer k-points, on the structure relaxed from parallel spins. With the full k-points, and relaxed only where that promised a gain, the best other state lies 2.8 meV per Co higher."]}}